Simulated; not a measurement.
{"formula": "Ho4Si2O7S3", "space_group": "I4_1/amd", "property": "electric field gradients and quadrupole couplings", "method": {"name": "r²SCAN", "program": "our DFT code", "known_error": "In our tests on 74 crystals, 83 quadrupole couplings of various elements lay typically 10% from the measured ones, and within 25% four times in five, though small ones can be far off."}, "notes": ["The gradients are for atoms at rest. Vzz is the tensor's principal value of largest size. A coupling is the size of eQVzz/h, for the isotope's tabulated quadrupole moment Q (Stone, IAEA, INDC(NDS)-0833, 2021). A site's number counts its element's sites in the structure's order.", "Any hyperfine field from the 4f moments of Ho is left out.", "The remaining notes are on the crystal's structure and ground state.", "Ho is calculated as trivalent, with its 4f electrons held in the core, so their moment and levels are left out. Its PAW file is pslibrary's, regenerated with an added f projector that was set by agreement with VASP.", "The gap in r²SCAN is usually too narrow, but the 4f levels that are left out, above all Pr's and Tb's, can really lie inside a wide gap, and make the real one narrower still."], "caution": "Some of these results are doubtful; see the notes after them.", "values": {"sites": {"Ho1": {"Vzz_1e21_V_per_m2": null}, "Ho2": {"Vzz_1e21_V_per_m2": null}, "Si": {"Vzz_1e21_V_per_m2": 2.75, "asymmetry": 0.96}, "O1": {"Vzz_1e21_V_per_m2": 7.17, "asymmetry": 0.27, "Vzz_axis": "at right angles to c", "isotope": "17O", "quadrupole_coupling_size_MHz": 4.44, "highest_NQR_line_MHz": 1.31}, "O2": {"Vzz_1e21_V_per_m2": 3.32, "asymmetry": 0.61, "Vzz_axis": "towards a neighbouring Si", "isotope": "17O", "quadrupole_coupling_size_MHz": 2.06, "highest_NQR_line_MHz": 0.581}, "O3": {"Vzz_1e21_V_per_m2": 4.19, "asymmetry": 0.46, "Vzz_axis": "at 13° to its shortest bond (to Si)", "isotope": "17O", "quadrupole_coupling_size_MHz": 2.6, "highest_NQR_line_MHz": 0.749}, "S1": {"Vzz_1e21_V_per_m2": -4.93, "asymmetry": 0.0, "isotope": "33S", "quadrupole_coupling_size_MHz": 8.28, "highest_NQR_line_MHz": 4.14}, "S2": {"Vzz_1e21_V_per_m2": -6.18, "asymmetry": 0.0, "isotope": "33S", "quadrupole_coupling_size_MHz": 10.4, "highest_NQR_line_MHz": 5.18}, "S3": {"Vzz_1e21_V_per_m2": 3.75, "asymmetry": 0.22, "isotope": "33S", "quadrupole_coupling_size_MHz": 6.29, "highest_NQR_line_MHz": 3.17}}}, "structure": {"origin_choice": 2, "cell": {"a": 11.603, "c": 13.541}, "sites": [["Ho", "16g", 0.1723, 0.4223, 0.875], ["Ho", "16h", 0, 0.0135, 0.3406], ["Si", "16h", 0, 0.1246, 0.0959], ["O", "8e", 0, 0.25, 0.1488], ["O", "16h", 0, 0.0166, 0.1737], ["O", "32i", 0.1234, 0.1087, 0.0413], ["S", "4a", 0, 0.75, 0.125], ["S", "4b", 0, 0.25, 0.375], ["S", "16f", 0.3539, 0, 0]], "relaxed_in": "r²SCAN", "starting_structure": "a measured one from the Crystallography Open Database"}, "ground_state": {"method": "r²SCAN", "program": "our DFT code", "energy_above_hull_meV_per_atom": 0, "magnetic_order_without_4f_moments": "none"}, "notes_on_the_results": {"notes": ["In 10²¹ V/m², Vzz comes out as −10.5 (asymmetry 0.90) at Ho1 and −19.8 (asymmetry 0.11) at Ho2. That isn't given as a value, since the 4f electrons are frozen as a round shell, which leaves out their own gradient.", "By Löwdin's projections, O1's p orbital along the axis of Vzz holds 1.60 electrons, and the two across it 1.78 each on average; O2's p orbital along the axis of Vzz holds 1.64 electrons, and the two across it 1.72 each on average; O3's p orbital along the axis of Vzz holds 1.63 electrons, and the two across it 1.73 each on average. These counts move charge from anions to cations, so they compare only between sites with like neighbours, and to about 0.03 electron. In our tests an imbalance of under 0.2 electron followed the gradient poorly.", "Where the asymmetry is near 1, Vzz's sign and axis say little."]}, "run_times": {"this_property": ["Our DFT code, r²SCAN single point with electric field gradients (64 atoms, 75 k-points): 21 s on 16 vCPUs (AMD EPYC).", "Our DFT code, r²SCAN single point (64 atoms, 75 k-points): 34 s on 16 vCPUs (AMD EPYC).", "Together these used 15 vCPU-minutes."]}}